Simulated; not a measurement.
{"material": "amorphous Zr₀.₉Ta₀.₁O₂.₀₅ on AlGaAs₂", "family": "amorphous insulators on silicon, germanium and other cubic channels", "design": {"channel": "AlGaAs2", "host": "Zr", "guest": "Ta", "share": 0.1, "nitrogen": 0}, "what": "one cell of amorphous Zr₀.₉Ta₀.₁O₂.₀₅", "formula": "Ta4Zr31O72", "method": "Quenched from the melt with the learned potential PET-MAD, which also gave the vibrations, and relaxed with its cell in r²SCAN (our DFT code). The gap with vibrations is from one snapshot, so its difference from the gap at rest is noisy. A gap is at Γ. It passes over one filled level for every 20 anions, and up to as many empty ones that are spread over fewer than ten atoms. The optical permittivity is from r²SCAN in VASP.", "check_against_measurements": {"summary": "This method failed its check, against internal photoemission from one group on 12 channels and photoemission from seven groups on silicon. Between channels, a change in the insulator's conduction edge over the channel's valence edge was 0.68 eV off (root mean square), where 0.5 was allowed and predicting no change gives 0.70. A change of insulator was 0.69 eV off for electrons, against 0.64, and 0.87 for holes, against 0.92. Without silica, both were about twice as far off as predicting no change. Against internal photoemission, the conduction edges of insulators other than silica lay 0.5 eV too low on silicon, on average, and 0.5 eV too high on germanium. Barriers for holes were 0.7 eV too high on average, and Al₂O₃'s and HfO₂'s on silicon 0.9 to 2.3 eV too high. Nine of the alloy channels weren't compared, SiGe among them. The channel's gap, which the barrier for electrons subtracts, is unchecked, as are the density, the permittivity and the bonds.", "properties": {}}, "caveats": ["By our own rule, a cell is partly crystallised if its cations' strongest Bragg peak is over half a perfect crystal's. Glassy ones have 0.15 to 0.4 of it, and some lie between.", "The hybrid's gaps of these glasses can miss those of real films by about 2 eV either way. Silica's is 9.9 eV against a measured 8.9 (Afanas'ev and Stesmans, 2000)."], "quench_ps": 14.1, "partly_crystallised": false, "density_g_cm3": 5.627, "optical_permittivity_zz": 4.576, "gap_ev": {"r2scan": 4.307, "hse06": 5.395, "dielectric_dependent_pbe0": 5.865, "dielectric_dependent_pbe0_with_vibrations": 5.547}, "cations": {"Ta": {"anions_around": 5.5, "median_bond_angstrom": 1.971}, "Zr": {"anions_around": 6.839, "median_bond_angstrom": 2.139}}, "largest_force_left_ev_angstrom": 0.057, "structure_from_learned_potential": {"lattice_angstrom": [[11.208, 0.0, 0.0], [0.0, 11.208, 0.0], [0.0, 0.0, 11.208]], "sites_fractional": [["Zr", 0.1548, 0.8527, 0.7977], ["Ta", 0.0909, 0.573, 0.3554], ["Zr", 0.9138, 0.0456, 0.412], ["O", 0.2511, 0.1585, 0.444], ["Zr", 0.4262, 0.6627, 0.7983], ["O", 0.5028, 0.7774, 0.9232], ["Zr", 0.4354, 0.5442, 0.1108], ["O", 0.3041, 0.543, 0.7031], ["O", 0.5595, 0.5605, 0.725], ["O", 0.9512, 0.9108, 0.5321], ["O", 0.6604, 0.2001, 0.6448], ["Zr", 0.5495, 0.3951, 0.8638], ["O", 0.4589, 0.2138, 0.5], ["O", 0.1897, 0.2531, 0.2407], ["O", 0.2695, 0.9732, 0.8918], ["O", 0.2615, 0.1874, 0.7124], ["O", 0.313, 0.9304, 0.426], ["O", 0.9727, 0.4561, 0.3455], ["Ta", 0.268, 0.36, 0.7246], ["Zr", 0.0472, 0.5887, 0.701], ["Ta", 0.7241, 0.3865, 0.1421], ["Zr", 0.5094, 0.1345, 0.1136], ["O", 0.4596, 0.6685, 0.4736], ["O", 0.3057, 0.3155, 0.8954], ["Zr", 0.586, 0.1022, 0.3973], ["O", 0.1246, 0.7534, 0.6454], ["O", 0.8897, 0.3936, 0.5891], ["Zr", 0.2613, 0.3269, 0.0807], ["Zr", 0.6846, 0.8215, 0.922], ["O", 0.3421, 0.9242, 0.1953], ["O", 0.8689, 0.8839, 0.9654], ["O", 0.094, 0.2946, 0.0186], ["O", 0.5137, 0.6229, 0.2546], ["O", 0.7567, 0.7118, 0.342], ["O", 0.7021, 0.3856, 0.7629], ["O", 0.6374, 0.8646, 0.714], ["Zr", 0.5372, 0.8175, 0.5631], ["O", 0.0105, 0.7196, 0.414], ["Zr", 0.621, 0.5931, 0.4003], ["Zr", 0.2444, 0.0578, 0.2852], ["O", 0.2794, 0.7362, 0.8958], ["O", 0.8243, 0.0619, 0.7139], ["O", 0.4011, 0.7847, 0.6692], ["O", 0.4522, 0.3461, 0.7176], ["Zr", 0.975, 0.3999, 0.9189], ["Zr", 0.336, 0.3107, 0.3765], ["O", 0.4541, 0.0711, 0.7424], ["O", 0.7403, 0.9819, 0.4247], ["O", 0.5461, 0.8424, 0.3628], ["O", 0.9193, 0.0931, 0.0431], ["Zr", 0.7008, 0.8695, 0.2551], ["O", 0.0269, 0.9776, 0.8309], ["O", 0.9006, 0.5033, 0.7947], ["O", 0.8831, 0.9216, 0.2495], ["O", 0.0922, 0.9917, 0.3759], ["O", 0.7298, 0.4591, 0.2914], ["O", 0.4626, 0.4431, 0.4484], ["O", 0.4072, 0.3796, 0.1879], ["O", 0.2725, 0.3676, 0.5542], ["O", 0.104, 0.0538, 0.1593], ["Zr", 0.3387, 0.069, 0.5796], ["O", 0.4436, 0.5269, 0.9278], ["O", 0.2589, 0.5075, 0.0598], ["Zr", 0.3867, 0.7756, 0.3047], ["Zr", 0.0104, 0.2095, 0.1537], ["Zr", 0.7463, 0.5657, 0.7046], ["O", 0.7023, 0.0138, 0.8939], ["O", 0.427, 0.1521, 0.2864], ["O", 0.6927, 0.4704, 0.5195], ["O", 0.3303, 0.158, 0.0679], ["O", 0.5237, 0.0011, 0.5445], ["O", 0.8936, 0.6533, 0.6232], ["Zr", 0.8328, 0.2517, 0.6851], ["Zr", 0.3125, 0.5567, 0.5155], ["Zr", 0.9857, 0.9235, 0.1005], ["O", 0.6225, 0.469, 0.0414], ["O", 0.1022, 0.6426, 0.2061], ["O", 0.6754, 0.2535, 0.42], ["O", 0.9066, 0.2092, 0.299], ["O", 0.871, 0.3437, 0.0742], ["O", 0.8937, 0.1854, 0.5215], ["O", 0.1233, 0.5507, 0.5356], ["O", 0.9073, 0.2249, 0.8485], ["O", 0.525, 0.2338, 0.9433], ["O", 0.0687, 0.6925, 0.8497], ["Zr", 0.1453, 0.6498, 0.026], ["Zr", 0.5673, 0.3438, 0.5699], ["Ta", 0.8815, 0.0441, 0.8754], ["Zr", 0.1449, 0.8551, 0.4933], ["O", 0.2436, 0.7089, 0.4076], ["O", 0.6715, 0.8036, 0.0986], ["O", 0.2079, 0.958, 0.6372], ["O", 0.1282, 0.8332, 0.0465], ["O", 0.4782, 0.0041, 0.9941], ["O", 0.2436, 0.4803, 0.3529], ["Zr", 0.3599, 0.8655, 0.0131], ["Zr", 0.359, 0.1331, 0.8799], ["O", 0.7368, 0.6768, 0.8431], ["O", 0.1134, 0.4171, 0.7786], ["Zr", 0.6305, 0.0391, 0.7266], ["O", 0.0127, 0.535, 0.0154], ["Zr", 0.8443, 0.3488, 0.424], ["Zr", 0.856, 0.7656, 0.4911], ["O", 0.6489, 0.2465, 0.1603], ["O", 0.6816, 0.7008, 0.5514], ["O", 0.614, 0.0302, 0.2264], ["O", 0.3485, 0.71, 0.1293]]}, "structure_after_r2scan": {"lattice_angstrom": [[11.236, 0.285, 0.203], [0.285, 11.112, -0.017], [0.203, -0.017, 11.128]], "sites_fractional": [["Zr", 0.1681, 0.8531, 0.7821], ["Ta", 0.0825, 0.5749, 0.3528], ["Zr", 0.9068, 0.0519, 0.4131], ["O", 0.2468, 0.165, 0.4329], ["Zr", 0.4283, 0.6371, 0.8008], ["O", 0.4945, 0.7371, 0.9468], ["Zr", 0.4342, 0.5442, 0.1059], ["O", 0.3035, 0.5471, 0.6986], ["O", 0.5731, 0.5126, 0.7184], ["O", 0.953, 0.9199, 0.5327], ["O", 0.6509, 0.2443, 0.6984], ["Zr", 0.5748, 0.376, 0.8538], ["O", 0.4561, 0.2199, 0.4919], ["O", 0.1899, 0.2606, 0.2345], ["O", 0.2683, 0.9693, 0.8862], ["O", 0.2501, 0.188, 0.707], ["O", 0.3012, 0.9284, 0.4019], ["O", 0.9661, 0.4596, 0.3551], ["Ta", 0.2664, 0.3618, 0.72], ["Zr", 0.0523, 0.5997, 0.7011], ["Ta", 0.7119, 0.3677, 0.1484], ["Zr", 0.5138, 0.104, 0.1017], ["O", 0.4511, 0.6818, 0.4887], ["O", 0.2932, 0.3061, 0.8918], ["Zr", 0.5834, 0.1038, 0.3895], ["O", 0.145, 0.7512, 0.6313], ["O", 0.8691, 0.403, 0.6068], ["Zr", 0.2608, 0.3316, 0.0724], ["Zr", 0.6533, 0.8188, 0.9221], ["O", 0.3693, 0.9342, 0.1804], ["O", 0.9096, 0.8859, 0.985], ["O", 0.0886, 0.3172, 0.0236], ["O", 0.5119, 0.6106, 0.2544], ["O", 0.7713, 0.7016, 0.3458], ["O", 0.7565, 0.3888, 0.8331], ["O", 0.6256, 0.8973, 0.7324], ["Zr", 0.5388, 0.831, 0.5822], ["O", 0.0113, 0.7304, 0.4126], ["Zr", 0.6172, 0.6092, 0.3976], ["Zr", 0.2503, 0.0642, 0.2721], ["O", 0.2807, 0.7209, 0.8942], ["O", 0.8062, 0.069, 0.7382], ["O", 0.4153, 0.7859, 0.7003], ["O", 0.442, 0.3391, 0.7198], ["Zr", 0.9537, 0.4095, 0.9152], ["Zr", 0.3333, 0.316, 0.3666], ["O", 0.4517, 0.0755, 0.7233], ["O", 0.737, 0.9792, 0.4304], ["O", 0.5642, 0.8106, 0.359], ["O", 0.9312, 0.0979, 0.0506], ["Zr", 0.7143, 0.8554, 0.2485], ["O", 0.0284, 0.9715, 0.8066], ["O", 0.9088, 0.5371, 0.7948], ["O", 0.8841, 0.92, 0.2576], ["O", 0.0838, 0.9995, 0.357], ["O", 0.7201, 0.4483, 0.2935], ["O", 0.4549, 0.4525, 0.4449], ["O", 0.4007, 0.3824, 0.1838], ["O", 0.27, 0.3715, 0.5494], ["O", 0.1227, 0.0671, 0.1428], ["Zr", 0.331, 0.0786, 0.5684], ["O", 0.446, 0.4964, 0.9221], ["O", 0.2563, 0.5137, 0.0534], ["Zr", 0.3926, 0.78, 0.3054], ["Zr", 0.013, 0.2226, 0.1539], ["Zr", 0.7586, 0.5603, 0.6961], ["O", 0.7185, 0.0038, 0.9317], ["O", 0.4281, 0.1508, 0.2769], ["O", 0.6877, 0.4774, 0.5154], ["O", 0.3428, 0.1546, 0.0587], ["O", 0.4978, 0.995, 0.5093], ["O", 0.8966, 0.6629, 0.6169], ["Zr", 0.8374, 0.249, 0.7019], ["Zr", 0.3045, 0.5653, 0.5086], ["Zr", 0.0065, 0.9304, 0.1198], ["O", 0.617, 0.4552, 0.0461], ["O", 0.0825, 0.6424, 0.2007], ["O", 0.6758, 0.2478, 0.4423], ["O", 0.8991, 0.2154, 0.3006], ["O", 0.8634, 0.3409, 0.0768], ["O", 0.8948, 0.192, 0.5301], ["O", 0.1168, 0.5517, 0.531], ["O", 0.9348, 0.2156, 0.8469], ["O", 0.5383, 0.2001, 0.9195], ["O", 0.0707, 0.7109, 0.845], ["Zr", 0.1331, 0.6496, 0.0204], ["Zr", 0.5555, 0.3524, 0.5635], ["Ta", 0.8938, 0.0364, 0.8905], ["Zr", 0.1393, 0.8601, 0.4799], ["O", 0.2414, 0.7088, 0.3942], ["O", 0.687, 0.7874, 0.0932], ["O", 0.2118, 0.9597, 0.6214], ["O", 0.1523, 0.8335, 0.0603], ["O", 0.4915, 0.9744, 0.9647], ["O", 0.2373, 0.4831, 0.3451], ["Zr", 0.3504, 0.8524, 0.0118], ["Zr", 0.3494, 0.1265, 0.8664], ["O", 0.7078, 0.6803, 0.8251], ["O", 0.1111, 0.4274, 0.7782], ["Zr", 0.6232, 0.07, 0.786], ["O", 0.9987, 0.544, 0.0083], ["Zr", 0.8367, 0.3562, 0.4336], ["Zr", 0.8511, 0.7787, 0.4926], ["O", 0.6365, 0.226, 0.1622], ["O", 0.6804, 0.7115, 0.5619], ["O", 0.6121, 0.0096, 0.2256], ["O", 0.3461, 0.71, 0.1413]]}, "run_times": ["r²SCAN and HSE06 on the channel's crystal in our DFT code (8 atoms): 41 s on 16 vCPUs (AMD EPYC).", "melt, quench and vibrations of the glass with PET-MAD, 6 runs (107 atoms): 2,308 to 2,404 s each on 4 vCPUs (AMD EPYC).", "r²SCAN relaxation of the glass in our DFT code, 6 runs (107 atoms): 113 to 614 s each on 16 vCPUs (AMD EPYC, Intel Xeon).", "levels of the glass in our DFT code, once with HSE06 and twice with dielectric-dependent PBE0, 6 runs (107 atoms): 336 to 632 s each on 16 vCPUs (AMD EPYC, Intel Xeon).", "melt and quench of the insulator on the channel with PET-MAD, 10 runs (225 atoms): 626 to 1,430 s each on 16 vCPUs (AMD EPYC, Intel Xeon).", "r²SCAN relaxation of the stack in our DFT code, 10 runs (225 atoms): 174 to 459 s each on 16 vCPUs (AMD EPYC, Intel Xeon)."]}